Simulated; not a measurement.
{"formula": "Ag6Mo10O33", "space_group": "P-1", "property": "the electronic and static permittivities, Born charges and optical vibrations at Γ", "method": {"name": "the dielectric response, starting from the crystal as relaxed in LDA", "program": "our DFT code", "run_in": "LDA", "as_run": ["Our DFT code calculated the response to a field and the vibrations at Γ by perturbation theory in LDA, for the relaxed crystal. The k-mesh may be coarse for the vibrations. It wasn't refined further, since a small error in their forces would change the static permittivity by under 4%."], "by_quantity": ["birefringence: LDA, of the electrons alone, at long wavelengths; in size", "refractive index: LDA, of the electrons alone, at long wavelengths"], "in_general": "Perturbation theory gives the electronic permittivity and, except in most magnets, the Born charges. Where it can't take the ground state's functional, another stands in. Harmonic vibrations give the ions' part. Against measurements, r²SCAN's electronic permittivity was typically 5% off (HSE06's 2%), at worst 31% high or 66% low, and the top frequency 3%. Across 120 crystals, r²SCAN's static permittivity was typically 4% off below 20, and 21% above. Our DFT code gives the electrons' response and force constants. A repeat uses VASP. Our own scripts take slopes where runs give only forces or Berry phases, impose symmetry and sum rules, find the modes, and apply Gonze and Lee's formulas.", "caveats": ["In our tests r²SCAN's ε∞ was 7% above measurement in GaAs, but 29% in Cu₂O, whose band edge has d states."]}, "notes": ["Our DFT code calculated the response to a field and the vibrations at Γ by perturbation theory in LDA, for the relaxed crystal. The k-mesh may be coarse for the vibrations. It wasn't refined further, since a small error in their forces would change the static permittivity by under 4%."], "caution": "Some of these results are doubtful; see the notes after them.", "structure": {"cell": {"a": 7.434, "b": 8.338, "c": 11.223, "alpha": 74.73, "beta": 75.37, "gamma": 72.58}, "sites": [["Ag", "2i", 0.2311, 0.3954, 0.1807], ["Ag", "2i", 0.3524, 0.0126, 0.2439], ["Ag", "2i", 0.5396, 0.3635, 0.7099], ["Mo", "2i", 0.0639, 0.7688, 0.5357], ["Mo", "2i", 0.1554, 0.2107, 0.9396], ["Mo", "2i", 0.1777, -0.0003, 0.6847], ["Mo", "2i", 0.2801, 0.8066, 0.9985], ["Mo", "2i", 0.4359, 0.2265, 0.4655], ["O", "1a", 0, 0, 0], ["O", "2i", 0.0386, 0.0055, 0.3743], ["O", "2i", 0.0205, 0.6246, 0.6734], ["O", "2i", 0.1051, 0.1738, 0.7561], ["O", "2i", 0.1052, 0.6626, 0.0553], ["O", "2i", 0.1817, 0.1974, 0.0916], ["O", "2i", 0.1812, 0.6504, 0.4227], ["O", "2i", 0.1929, 0.1715, 0.4975], ["O", "2i", 0.204, 0.8301, 0.8112], ["O", "2i", 0.2727, 0.3631, 0.8497], ["O", "2i", 0.289, 0.8233, 0.5532], ["O", "2i", 0.305, 0.8207, 0.1452], ["O", "2i", 0.3535, 0.012, 0.9061], ["O", "2i", 0.3883, 0.3586, 0.5696], ["O", "2i", 0.4125, 0.3645, 0.3217], ["O", "2i", 0.4494, -0.0008, 0.6225], ["O", "2i", 0.4888, 0.6654, 0.947]], "relaxed_in": "LDA", "starting_structure": "a calculated one from the Materials Project"}, "values": {"electronic_permittivity": 6.25, "static_permittivity": 14.9, "refractive_index": 2.499, "birefringence": 0.448, "lowest_optical_vibration_at_Γ_in_cm⁻¹": 41, "highest_vibration_at_Γ_without_the_longitudinal_shift_in_cm⁻¹": 951, "highest_vibration_at_Γ_with_the_longitudinal_shift_in_cm⁻¹": 951}, "notes_on_the_results": {"notes": ["Electronic permittivity ε∞, with the ions held: principal values of 4.87, 6.81 and 7.05, with a mean of 6.25. Well below the gap and above the vibrations, the mean gives a refractive index of 2.499, and the birefringence is 0.448. In LDA, whose gaps are usually too narrow, the least direct gap is only 1.46 eV, so the index and the figures that follow from it may be too large. In our tests r²SCAN's ε∞ was 7% above measurement in GaAs, but 29% in Cu₂O, whose band edge has d states.", "Born charges in e, as means over directions, with their range over an element's sites: Ag +1.03 to +1.27, Mo +4.74 to +5.68, O −2.85 to −1.17.", "Static permittivity, with the ions free and the cell held: principal values of 8.62, 14.3 and 21.8, with a mean of 14.9. Of the 8.68 that the ions add to the mean, 0.74 comes from the vibration at 101 cm⁻¹ (kinetic energy 47% Ag, 27% Mo and 25% O). The lowest vibration that adds 0.1 or more is at 61 cm⁻¹ (55% Ag, 28% Mo and 17% O), and adds 0.18. The polar vibrations' mean frequency, weighted by what each adds and taken over inverse squares, is 141 cm⁻¹. That leaves out those under 61 cm⁻¹, which together add only 0.10.", "Optical vibrations at Γ, without the longitudinal shift, run from 41 to 951 cm⁻¹, and number 144. The lowest one's kinetic energy is 60% Ag, 28% Mo and 13% O, and the highest one's 90% O and 10% Mo. With the field that a long polar wave brings, the polar vibrations reach 946 cm⁻¹ at most, so the highest frequency is still the 951 of one that isn't polar."], "on_the_method": {"caveats": ["In LDA, whose gaps are usually too narrow, the least direct gap is only 1.46 eV, so the index and the figures that follow from it may be too large."]}}, "run_times": {"this_calculation": ["Our DFT code, LDA DFPT Γ-point phonons, permittivity and Born charges with their ground state (49 atoms, 48 k-points, further k-points of its own for the field's response): 24 min on 16 vCPUs (Intel Xeon)."]}}